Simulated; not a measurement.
{"series": "Ions by the loss of H from BHIₙ, in the gas", "what_changes": "the number of I ligands, n", "about": "These values are gathered from the members' own records, and the series may have further members that aren't given here. A pair of members is compared in the methods that have both. The methods disagree on it if two put it in opposite orders, each by more than any stated margin, and it's otherwise too close to tell if one is within that margin. Signs are counted likewise. A percentage is null where the mean size is within the margin. Agreement between methods doesn't show that they're right.", "quantities": [{"quantity": "the threshold at 0 K of dissociative attachment, with the electron on what is lost, in eV", "methods_and_checks": ["A threshold is the least energy that an electron has to bring for the parts at rest, with no barrier or resonance calculated, and a negative one means that the step gives out energy. Single points in PySCF, in a triple-zeta basis with diffuse functions (quadruple zeta for CCSD(T)), on ωB97X-D3(BJ) structures, with a shared spin–orbit shift and, unless the value is vertical, zero-point energy. A member may never have been made. Each ion has the lowest form that any start reached. Other isomers weren't searched for, and may lie lower. Thresholds of attachment aren't checked against measurements."], "members": [{"member": "e⁻ + BH → B + H⁻", "ωB97M-V": 2.78, "PBE0-D3(BJ)": 2.76, "r²SCAN-D4": 2.61, "B2GP-PLYP-D3(BJ)": 2.89, "CCSD(T)": 2.78}, {"member": "e⁻ + BHI → BI + H⁻", "ωB97M-V": 2.09, "PBE0-D3(BJ)": 2.48, "r²SCAN-D4": 2.5, "B2GP-PLYP-D3(BJ)": 2.47, "CCSD(T)": 2.08}, {"member": "e⁻ + BHI2 → BI2 + H⁻", "ωB97M-V": 3.62, "PBE0-D3(BJ)": 3.55, "r²SCAN-D4": 3.39, "B2GP-PLYP-D3(BJ)": 3.72, "CCSD(T)": 3.56}], "agreement": {"margin": 0.05, "all methods": {"on_each_member's_sign": {"agree": 3, "disagree": 0}, "on_each_pair's_order": {"agree": 3, "disagree": 0}}, "PBE0-D3(BJ) against ωB97M-V": {"on_each_member's_sign": {"agree": 3, "disagree": 0}, "on_each_pair's_order": {"agree": 3, "disagree": 0}, "mean_difference": 0.1, "mean_absolute_difference_as_percent_of_the_mean_size": 5.7, "mean_absolute_difference_in_changes_between_members_as_percent_of_their_mean_size": 30.1}, "r²SCAN-D4 against ωB97M-V": {"on_each_member's_sign": {"agree": 3, "disagree": 0}, "on_each_pair's_order": {"agree": 3, "disagree": 0}, "mean_difference": 0.00333, "mean_absolute_difference_as_percent_of_the_mean_size": 9.5, "mean_absolute_difference_in_changes_between_members_as_percent_of_their_mean_size": 41.8}, "B2GP-PLYP-D3(BJ) against ωB97M-V": {"on_each_member's_sign": {"agree": 3, "disagree": 0}, "on_each_pair's_order": {"agree": 3, "disagree": 0}, "mean_difference": 0.197, "mean_absolute_difference_as_percent_of_the_mean_size": 6.9, "mean_absolute_difference_in_changes_between_members_as_percent_of_their_mean_size": 18.3}, "CCSD(T) against ωB97M-V": {"on_each_member's_sign": {"agree": 3, "disagree": 0}, "on_each_pair's_order": {"agree": 3, "disagree": 0}, "mean_difference": -0.0233, "mean_absolute_difference_as_percent_of_the_mean_size": 0.8, "mean_absolute_difference_in_changes_between_members_as_percent_of_their_mean_size": 3.9}}}, {"quantity": "the threshold at 0 K of dissociative ionisation, in eV", "methods_and_checks": ["A threshold is the least energy that an electron has to bring for the parts at rest, with no barrier or resonance calculated, and a negative one means that the step gives out energy. Single points in PySCF, in a triple-zeta basis with diffuse functions (quadruple zeta for CCSD(T)), on ωB97X-D3(BJ) structures, with a shared spin–orbit shift and, unless the value is vertical, zero-point energy. A member may never have been made. Each ion has the lowest form that any start reached. Other isomers weren't searched for, and may lie lower. The check that follows covers only the members that are marked as within it. On 16 measured thresholds of dissociative ionisation (of halomethanes, three hydrides and three carbonyls), ωB97M-V is off by a mean of 0.25 eV (2.1%), which passes the limit of 3% that was set beforehand, as do its trends."], "members": [{"member": "e⁻ + BH → B⁺ + H + 2 e⁻", "ωB97M-V": 11.79, "PBE0-D3(BJ)": 11.99, "r²SCAN-D4": 12.05, "B2GP-PLYP-D3(BJ)": 11.86, "CCSD(T)": 11.73}, {"member": "e⁻ + BHI → BI⁺ + H + 2 e⁻", "ωB97M-V": 12.13, "PBE0-D3(BJ)": 12.12, "r²SCAN-D4": 12.09, "B2GP-PLYP-D3(BJ)": 12.02, "CCSD(T)": 12.06}, {"member": "e⁻ + BHI2 → BI2⁺ + H + 2 e⁻", "ωB97M-V": 11.12, "PBE0-D3(BJ)": 11.02, "r²SCAN-D4": 10.98, "B2GP-PLYP-D3(BJ)": 10.94, "CCSD(T)": 11.08}], "agreement": {"margin": 0.05, "all methods": {"on_each_member's_sign": {"agree": 3, "disagree": 0}, "on_each_pair's_order": {"agree": 2, "disagree": 0, "too_close_to_tell": 1}}, "PBE0-D3(BJ) against ωB97M-V": {"on_each_member's_sign": {"agree": 3, "disagree": 0}, "on_each_pair's_order": {"agree": 3, "disagree": 0}, "mean_difference": 0.03, "mean_absolute_difference_as_percent_of_the_mean_size": 0.9, "mean_absolute_difference_in_changes_between_members_as_percent_of_their_mean_size": 29.7}, "r²SCAN-D4 against ωB97M-V": {"on_each_member's_sign": {"agree": 3, "disagree": 0}, "on_each_pair's_order": {"agree": 2, "disagree": 0, "too_close_to_tell": 1}, "mean_difference": 0.0267, "mean_absolute_difference_as_percent_of_the_mean_size": 1.3, "mean_absolute_difference_in_changes_between_members_as_percent_of_their_mean_size": 39.6}, "B2GP-PLYP-D3(BJ) against ωB97M-V": {"on_each_member's_sign": {"agree": 3, "disagree": 0}, "on_each_pair's_order": {"agree": 3, "disagree": 0}, "mean_difference": -0.0733, "mean_absolute_difference_as_percent_of_the_mean_size": 1.0, "mean_absolute_difference_in_changes_between_members_as_percent_of_their_mean_size": 24.8}, "CCSD(T) against ωB97M-V": {"on_each_member's_sign": {"agree": 3, "disagree": 0}, "on_each_pair's_order": {"agree": 3, "disagree": 0}, "mean_difference": -0.0567, "mean_absolute_difference_as_percent_of_the_mean_size": 0.5, "mean_absolute_difference_in_changes_between_members_as_percent_of_their_mean_size": 3.0}}}, {"quantity": "the threshold at 0 K of dissociative attachment, with the electron on what remains, in eV", "methods_and_checks": ["A threshold is the least energy that an electron has to bring for the parts at rest, with no barrier or resonance calculated, and a negative one means that the step gives out energy. Single points in PySCF, in a triple-zeta basis with diffuse functions (quadruple zeta for CCSD(T)), on ωB97X-D3(BJ) structures, with a shared spin–orbit shift and, unless the value is vertical, zero-point energy. A member may never have been made. Each ion has the lowest form that any start reached. Other isomers weren't searched for, and may lie lower. Thresholds of attachment aren't checked against measurements."], "members": [{"member": "e⁻ + BH → B⁻ + H", "ωB97M-V": 3.22, "PBE0-D3(BJ)": 2.88, "r²SCAN-D4": 2.72, "B2GP-PLYP-D3(BJ)": 3.18, "CCSD(T)": 3.24}, {"member": "e⁻ + BHI → BI⁻ + H", "ωB97M-V": 2.3, "PBE0-D3(BJ)": 2.33, "r²SCAN-D4": 2.38, "B2GP-PLYP-D3(BJ)": 2.39, "CCSD(T)": 2.25}, {"member": "e⁻ + BHI2 → BI2⁻ + H", "ωB97M-V": 2.42, "PBE0-D3(BJ)": 2.41, "r²SCAN-D4": 2.4, "B2GP-PLYP-D3(BJ)": 2.48, "CCSD(T)": 2.32}], "agreement": {"margin": 0.05, "all methods": {"on_each_member's_sign": {"agree": 3, "disagree": 0}, "on_each_pair's_order": {"agree": 2, "disagree": 0, "too_close_to_tell": 1}}, "PBE0-D3(BJ) against ωB97M-V": {"on_each_member's_sign": {"agree": 3, "disagree": 0}, "on_each_pair's_order": {"agree": 3, "disagree": 0}, "mean_difference": -0.107, "mean_absolute_difference_as_percent_of_the_mean_size": 4.8, "mean_absolute_difference_in_changes_between_members_as_percent_of_their_mean_size": 40.2}, "r²SCAN-D4 against ωB97M-V": {"on_each_member's_sign": {"agree": 3, "disagree": 0}, "on_each_pair's_order": {"agree": 2, "disagree": 0, "too_close_to_tell": 1}, "mean_difference": -0.147, "mean_absolute_difference_as_percent_of_the_mean_size": 7.6, "mean_absolute_difference_in_changes_between_members_as_percent_of_their_mean_size": 63.0}, "B2GP-PLYP-D3(BJ) against ωB97M-V": {"on_each_member's_sign": {"agree": 3, "disagree": 0}, "on_each_pair's_order": {"agree": 3, "disagree": 0}, "mean_difference": 0.0367, "mean_absolute_difference_as_percent_of_the_mean_size": 2.4, "mean_absolute_difference_in_changes_between_members_as_percent_of_their_mean_size": 14.1}, "CCSD(T) against ωB97M-V": {"on_each_member's_sign": {"agree": 3, "disagree": 0}, "on_each_pair's_order": {"agree": 3, "disagree": 0}, "mean_difference": -0.0433, "mean_absolute_difference_as_percent_of_the_mean_size": 2.1, "mean_absolute_difference_in_changes_between_members_as_percent_of_their_mean_size": 13.0}}}]}